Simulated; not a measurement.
{"formula": "C12H10Br2O3", "space_group": "P-1", "property": "refractive index and optical absorption", "method": {"name": "r²SCAN+rVV10 by independent particles, moved to HSE06's gap, without excitons, local fields, phonons or spin–orbit coupling", "program": "dft", "known_error": "In our tests on three crystals of molecules or rare-gas atoms the refractive index was 6 to 9% too high, partly because their relaxed cells are denser than the measured ones."}, "notes": ["Local fields, which are strong in a molecule or a molecular ion, would lower the index most along its bonds, and can halve the birefringence, though they hardly changed a carbonate's.", "The onsets rest on HSE06's gap, which is too narrow in such crystals, and leave out excitons, which lower a real edge and so take back much of that error, or reverse it. In our two tests, that gap lay 0.3 and 0.4 eV above the measured edge of absorption.", "Coordinates of k are in the reciprocal axes of the conventional cell.", "The remaining notes are on the crystal's structure and ground state.", "In a crystal of molecules, the gap in r²SCAN+rVV10 was typically 35 to 45% narrower than by G₀W₀ in our tests."], "structure": {"cell": {"a": 6.144, "b": 8.031, "c": 11.532, "alpha": 91.06, "beta": 96.02, "gamma": 89.34}, "sites": [["C", "2i", 0.0648, 0.163, 0.3041], ["C", "2i", 0.1168, 0.8157, 0.8965], ["C", "2i", 0.1095, 0.2077, 0.1783], ["C", "2i", 0.1335, 0.3115, 0.3774], ["C", "2i", 0.1857, 0.8694, 0.7128], ["C", "2i", 0.1882, 0.3864, 0.1876], ["C", "2i", 0.1895, 0.2523, 0.8396], ["C", "2i", 0.2007, 0.9674, 0.8321], ["C", "2i", 0.2001, 0.4342, 0.3126], ["C", "2i", 0.2669, 0.6812, 0.8576], ["C", "2i", 0.305, 0.7119, 0.7478], ["C", "2i", 0.404, 0.193, 0.9026], ["H", "2i", 0.1073, 0.8333, 0.9897], ["H", "2i", 0.127, 0.3169, 0.471], ["H", "2i", 0.106, 0.3468, 0.8878], ["H", "2i", 0.1496, 0.0492, 0.3348], ["H", "2i", 0.2072, 0.2942, 0.7513], ["H", "2i", 0.236, 0.1267, 0.1469], ["H", "2i", 0.3235, 0.5758, 0.9099], ["H", "2i", 0.3917, 0.6354, 0.6894], ["H", "2i", 0.4043, 0.2024, 0.9973], ["H", "2i", 0.4529, 0.7453, 0.1242], ["O", "2i", 0.0596, 0.1043, 0.8346], ["O", "2i", 0.2314, 0.4735, 0.1082], ["O", "2i", 0.4128, 0.0203, 0.8679], ["Br", "2i", 0.3007, 0.9872, 0.5878], ["Br", "2i", 0.3011, 0.644, 0.3675]], "relaxed_in": "r²SCAN+rVV10", "starting_structure": "a measured one from the Crystallography Open Database"}, "values": {"refractive_index_at_long_wavelengths": 1.74, "electronic_permittivity": 3.05, "refractive_index_at_589_nm": 1.77, "refractive_index_at_589_nm_by_polarisation": {"at 27° from a": 1.64, "at 40° from c": 1.76, "at 46° from b": 1.92}, "birefringence_at_long_wavelengths": 0.24, "birefringence_at_589_nm": 0.27, "abbe_number": 33, "onset_of_direct_absorption_at_1_per_μm_eV": 4.26, "onset_above_band_gap_eV": 0.07, "onset_of_direct_absorption_at_10_per_μm_eV": 4.86, "direct_absorption_at_589_nm_per_μm": 0, "efficiency_of_an_ideal_solar_cell_0.5_μm_thick_by_direct_absorption_percent": 0.0}, "ground_state": {"method": "r²SCAN+rVV10", "program": "dft", "energy_above_hull_meV_per_atom": 318, "magnetic_order": "none"}, "notes_on_the_results": {"notes": ["Every transition is moved up by 1.14 eV, which makes the least direct gap 4.24 eV, as in HSE06. The band gap in HSE06 is 4.19 eV, and without phonons nothing is absorbed between the two.", "The transition across r²SCAN+rVV10's least direct gap, at a point near k = (−0.31, 0.31, 0.05), is weak: its Kane energy 2|p|²/m is 0.06 eV, as a mean over polarisations. No transition at that point up to 3.0 eV higher has a mean Kane energy of 1 eV.", "Some polarisation reaches 1 per μm at 4.24 eV, and at 4.37 eV all of them do, a spread of 0.13 eV. The first polarisation lies at 35° from a and the last at 47° from a, 79° apart.", "Up to 11 eV, the mean ε₂, smoothed by 0.1 eV, has 5 peaks, of which the lowest in energy and the most prominent are 0.72 at 4.5 eV, 1.8 at 5.0 eV, 2.2 at 6.6 eV and 3.5 at 10.8 eV.", "The mean indices, the absorption, its onsets and the efficiency are from n and k averaged over the three principal polarisations, whose permittivities are the eigenvalues of the complex tensor. The electronic permittivity is the mean of those eigenvalues in the static limit, and so needn't be the mean index squared.", "The remaining notes are on the crystal's structure and ground state.", "Its volume ends 6% smaller than in the measured structure from which it began. The calculation leaves out thermal and zero-point expansion."]}, "run_times": {"this_property": ["HSE06 single point with band energies (54 atoms, 12 k-points, bands at 8 k-points): 44 s on 16 vCPUs (Intel Xeon).", "r²SCAN+rVV10 single point with independent-particle optics (54 atoms, 30 k-points, 224 bands, k·p interpolation between the k-points): 43 s on 16 vCPUs (Intel Xeon).", "r²SCAN+rVV10 single point with independent-particle optics (54 atoms, 30 k-points, 1 k-point for the optics, 77 empty bands): 35 s on 16 vCPUs (Intel Xeon).", "Together these used 33 vCPU-minutes."]}}